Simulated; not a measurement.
{"fragment": "cyclo[CH2CH2CH2CH2CH2CH]", "formula": "C6H11", "face": "Ir(100)", "about": "Part of a network of reactions for the thermal atomic layer deposition of Ir on itself. The slab was cut from the crystal at rev-vdW-DF2's lattice (a = 3.859 Å), and is 7.7 Å thick, with its lowest 60% of atoms held. In rev-vdW-DF2 its surface energy is 22% above that of the lowest face that was tried, (111). In rev-vdW-DF2's tests of this slab with Cl, CO and an adatom, a finer k-mesh than the energies' moved an energy of adsorption by up to 0.009 eV (0.5%), a wider cell (where the site was the same) by 0.02 eV (0.9%), and more held layers by 0.06 eV (3.3%), where the percentages are of those energies' mean size. This face is as it was cut. A real clean Ir(100) takes on a denser, nearly hexagonal top layer, which many adsorbates undo, and which wasn't calculated.", "method": "Plane-wave PAW DFT. rev-vdW-DF2 made the structures and vibrations, from starts that learned potentials proposed, and r²SCAN+rVV10, optB88-vdW and RPBE are single points on those structures. optB88-vdW is close kin to rev-vdW-DF2, so their agreement shows little, and RPBE has no dispersion, so it binds large fragments too weakly. A star marks what is adsorbed. Each fragment is alone in its cell on a clean face, where a film that grows is crowded and rough. Energies are electronic, with no zero-point energy unless they say so. The slab is Ir80, with its lowest 48 atoms held, in a cell of 1.19 nm² by 27.5 Å, with a dipole correction. Its k-mesh is 2×2 shifted for structures and 3×3 shifted for energies, which are extrapolated from a Gaussian smearing of 0.2 eV. Each energy had a search for lower electronic states. rev-vdW-DF2's also tested for a magnet, and the other methods have spin only where it found one. Free molecules and solids were relaxed in rev-vdW-DF2 too, in cells and meshes of their own, and each method has one cutoff for them and the slab. Atoms count as bonded within 1.22 times the sum of their covalent radii plus 0.1 Å, and hollows of different stacking aren't told apart. Wavenumbers are with the slab held still, so by the reduced mass the stretch of a bond to one of its atoms is too low, by up to about half where that atom is much the lighter.", "search": "The learned potential PET-MAD relaxed 112 starts, which were made by docking it at random sites. It then tried 96 changes to the lowest. Another learned potential relaxed 144 more starts. DFT relaxed 5 of the proposed structures.", "known_errors": ["Against 9 binding energies of H, O and small molecules on Ru, Rh and Ir, derived from measurements, the mean absolute error was 0.33 eV (29% of the mean size) in rev-vdW-DF2, 0.49 (43%) in r²SCAN+rVV10, 0.33 (29%) in optB88-vdW and 0.29 (25%) in RPBE. In rev-vdW-DF2, all of them were too strong. RPBE's error is mostly that of NH₃ and two alkanes, which it binds too weakly or not at all. In rev-vdW-DF2, 7 differences between them of over 0.2 eV (0.61 on average) were 25% off, and 100% had the right sign. So rev-vdW-DF2 missed our pass mark (0.2 eV and 25%, with differences under 50% off and 85% right in sign). Trends between faces are barely tested. No measured case had a halogen, a precursor or a large ligand, or was on Mo or a compound.", "A random 75 early fragments were searched again, about three times as hard and from another seed. In rev-vdW-DF2 that found a state over 0.1 eV lower (3% of a mean formation energy) in 6 of them, by at most 0.8 eV. The larger ones among them had had about 50 to 65 starts on PET-MAD, where later ones have 112."], "first_starts_that_became_something_else_on_PET-MAD": {"cyclo[CH2CH2CH2CH2CHCH]* + H*": 2}, "formation_energy_eV": {"reaction": "6 CH4(g) → cyclo[CH2CH2CH2CH2CH2CH]* + 6.5 H2(g)", "rev-vdW-DF2": 3.39, "r²SCAN+rVV10": 3.73, "optB88-vdW": 3.38, "RPBE": 5.62, "range": "2.24 eV, 56% of their mean size (0.35 eV without RPBE)", "signs": "agree"}, "in_rev-vdW-DF2": {"bonded": "C to 1 Ir", "bonds_to_the_slab_Å": {"C1–Ir(s)": [2.15]}, "own_bonds_Å": {"C1–C3": 1.53, "C3–C6": 1.52, "C6–C9": 1.52, "C9–C12": 1.53, "C1–C15": 1.53, "C12–C15": 1.52}, "bader_charge_e": 0.02, "bader_charges_e": {"C1": -0.11, "C3": 0.03, "C6": 0.03, "C9": 0.05, "C12": 0.03, "C15": 0.02}, "work_function_eV": {"clean": 5.81, "with_it": 4.95}, "d_band_centre_of_the_bonded_atoms_when_clean_eV": -2.02, "largest_move_of_a_slab_atom_Å": 0.09, "wavenumbers_cm-1": "44 61 76 116 166 200 279 342 423 426 454 583 731 780 808 847 849 868 942 1000 1017 1027 1048 1078 1090 1093 1183 1209 1219 1241 1280 1286 1294 1320 1327 1365 1365 1377 1386 1427 2529 2619 2647 2816 2860 2867 2876 2906 2965 2969 2972", "poses_and_their_eV_above_it_on_the_structures_mesh": [["C to 1 Ir", 0.0], ["C to 1 Ir; H to 1 Ir", 0.07]], "structure_Å": "C1 0.00 0.00 2.23; H2 -0.18 1.09 2.33; C3 -1.12 -0.75 2.95; H4 -2.09 -0.59 2.43; H5 -1.25 -0.28 3.95; C6 -0.84 -2.23 3.14; H7 -1.69 -2.73 3.65; H8 -0.78 -2.72 2.13; C9 0.48 -2.47 3.87; H10 0.40 -2.07 4.89; H11 0.67 -3.55 3.97; C12 1.63 -1.80 3.13; H13 2.58 -1.91 3.68; H14 1.79 -2.34 2.16; C15 1.36 -0.32 2.85; H16 1.44 0.24 3.80; H17 2.19 0.10 2.22; Ir(s) -0.09 -0.11 0.08"}, "run_times": ["a search for a fragment's poses with the learned potential PET-MAD (97 atoms): 487 s on 16 vCPUs (Intel Xeon).", "relaxations with a learned potential, and not DFT (97 atoms): 17 s on one shared H100.", "rev-vdW-DF2 relaxation of a slab, 6 runs (80 to 97 atoms): 58 to 497 s each on 16 vCPUs (AMD EPYC, Intel Xeon).", "rev-vdW-DF2 single point on a slab, with a search for lower electronic states, 3 runs (80 to 97 atoms): 70 to 776 s each on 16 vCPUs (AMD EPYC, Intel Xeon).", "r²SCAN+rVV10 single point on a slab, with a search for lower electronic states, 2 runs (80 to 97 atoms): 261 to 378 s each on 16 vCPUs (AMD EPYC, Intel Xeon).", "optB88-vdW single point on a slab, with a search for lower electronic states, 2 runs (80 to 97 atoms): 65 to 105 s each on 16 vCPUs (AMD EPYC, Intel Xeon).", "RPBE single point on a slab, with a search for lower electronic states, 2 runs (80 to 97 atoms): 49 to 127 s each on 16 vCPUs (AMD EPYC, Intel Xeon).", "rev-vdW-DF2 force constants of an adsorbate by finite differences in the DFT code, 3 runs (97 atoms): 950 to 981 s each on 16 vCPUs (Intel Xeon)."]}